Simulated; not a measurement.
{"material": "amorphous SiO₂/largely crystalline HfO₂ with an oxide layer of 75% Ac and 25% Pm", "family": "dipole layers between amorphous silica and largely crystalline hafnia", "design": {"dopant": "Ac", "codopant": "Pm", "share": 25}, "added_cations_1e14_per_cm2": {"Ac": 5.44, "Pm": 1.81}, "method": "Learned potentials made this structure. NEP89 quenched the two films, and PET-MAD relaxed them, and then, with every mass set to 25 u, melted the middle of the stack at 5000 K, held it at 3200 K for 4.5 ps, cooled it to 1400 K in 9 ps and then to 100 K, and relaxed it. r²SCAN in our DFT code at 500 eV (PAW, Γ point, dipole correction) then relaxed it for up to 12 steps, towards 0.12 eV/Å. Atoms tagged 0 stayed where the potentials put them, and those tagged 2 moved as one body. The undoped stacks' and crystalline oxides' values were calculated beforehand in our DFT code, with the same PAW files. A threshold shift is the vacuum step of a blank, which is the same stack with a layer of HfO₂, less this stack's. The learned potential is poor for open 4f shells, so it melted La in place of Pm, and only the DFT relaxation tells the two apart. There Pm is trivalent, with its 4f electrons held in the core, so their levels are left out of the gap.", "check_against_measurements": "This method missed its check: for six elements, differences between mean shifts were 0.32 V off, where 0.25 was allowed and predicting no change gives 0.44. That supports a large change's direction, and not its size. The other quantities are unchecked. No measured shift was compared for Ac. No measured shift was compared for Pm.", "limits": "There is no silicon channel, gate metal or fixed charge, and the layer was put at the interface by hand. The potentials have no explicit long-range electrostatics. PET-MAD's energies favour large dipoles more than r²SCAN's do, so it probably exaggerates differences between layers. The slab's free faces can set its gap. The melt's height is fixed by an assumed volume for each oxide, which the added thickness mostly repeats.", "note": "This is one small glass. Its step scatters from glass to glass by 0.6 to 1.2 V, depending on the layer, so only the mean of many is a prediction. A state's shares are as our DFT code divides it among the atoms, and another division would give other shares.", "caution": "Some of these results are doubtful; see the notes after them.", "zero_of_the_shifts": "The blank only adds HfO₂ to HfO₂, which should shift nothing, yet its vacuum step lies 0.26 ± 0.05 V from that of the stack with no layer, for an unknown cause. So the zero of these shifts is unsure by about that much, and those from the blank were mostly more negative than the measured ones.", "threshold_shift_of_all_cells_V": {"mean": -0.536, "standard_error": 0.059, "cells": 127, "mean_from_the_stack_with_no_layer": -0.267}, "r2SCAN": {"vacuum_step_hafnia_less_silica_eV": -2.033, "slab_gap_eV": 3.345, "highest_filled_state_shares": {"O": 0.92, "Si": 0.03, "Hf": 0.0, "Ac": 0.04, "Pm": 0.0}, "lowest_empty_state_shares": {"O": 0.41, "Si": 0.0, "Hf": 0.59, "Ac": 0.0, "Pm": 0.0}, "threshold_shift_V": 0.415, "largest_force_left_eV_per_angstrom": 0.42, "dopants": {"Ac": {"effective_coordination_number": 5.72, "oxygen_bond_angstrom": 2.508, "share_of_its_oxygens_on_Si": 0.43, "share_of_its_oxygens_on_Hf": 0.54}, "Pm": {"effective_coordination_number": 4.47, "oxygen_bond_angstrom": 2.345, "share_of_its_oxygens_on_Si": 0.5, "share_of_its_oxygens_on_Hf": 0.5}}, "Si_O_Si_bridges": 40, "oxygens_on_one_Si": 16, "O_O_bonds": 0}, "structure_from_the_learned_potentials": {"cell_angstrom": [10.5, 10.5, 30.0], "elements": "O O O O O O Si Si O Si Si O Si Si O O O Si O O O O O Si O Si O O O O O O Si O O Si Si Si O Si O O O O Si O O O Si O O Si Si Si O Si O O O Si O Si O O O Si O O O Si O O O Hf O Hf O O Hf O O O O O Hf Hf O O O O O O Hf O Hf O O O O Hf O O O O O O Hf Hf Hf Hf O O Hf O O O Hf Hf O O O Hf O O O Hf Hf Hf O Hf O O O Hf Hf O O Hf O O O O O Hf O O O O O Ac Ac O Ac Ac Pm Ac Pm O O Ac O O O O", "tags": "01001011010111000000111110000110010111011001010100001110001000111111111121122112221212221211211211112221111212112222212221212222212112111211211111111111111111111111", "positions_angstrom": [[6.141, 8.973, 7.425], [10.335, 4.427, 11.129], [9.391, 1.949, 9.184], [10.166, 5.298, 6.378], [0.952, 7.696, 9.934], [6.963, 2.756, 8.537], [8.343, 3.213, 9.293], [0.522, 8.652, 18.73], [1.742, 6.793, 5.606], [4.208, 8.494, 10.511], [8.683, 5.002, 6.985], [8.583, 0.134, 11.218], [9.154, 3.736, 12.03], [8.24, 9.817, 12.628], [5.403, 3.307, 6.579], [3.148, 7.397, 7.783], [1.824, 9.548, 8.108], [3.17, 6.574, 6.379], [3.683, 3.306, 8.557], [4.172, 9.455, 9.174], [2.886, 8.583, 11.47], [9.641, 2.229, 12.466], [5.579, 8.79, 11.325], [3.688, 3.174, 10.158], [4.189, 6.91, 10.152], [0.199, 6.823, 6.129], [8.494, 9.266, 6.701], [4.538, 7.1, 5.65], [6.724, 8.22, 5.129], [4.132, 1.744, 10.623], [1.467, 3.887, 13.148], [7.877, 6.436, 6.763], [0.592, 8.653, 8.695], [2.214, 3.597, 10.64], [10.077, 9.801, 9.178], [9.018, 0.384, 9.67], [1.56, 7.597, 11.422], [10.268, 1.271, 13.605], [7.638, 0.006, 8.939], [6.429, 7.514, 12.022], [9.62, 10.234, 13.53], [3.407, 5.007, 6.63], [8.854, 4.558, 8.558], [1.995, 6.011, 11.707], [5.357, 8.448, 6.068], [7.422, 8.09, 20.729], [4.016, 9.436, 6.41], [5.404, 2.375, 16.121], [8.147, 7.855, 5.919], [7.968, 3.675, 6.299], [6.979, 1.038, 6.592], [7.304, 10.127, 7.412], [6.858, 2.695, 15.392], [5.286, 5.733, 10.048], [1.417, 1.228, 13.453], [4.506, 4.257, 7.546], [0.11, 7.644, 7.531], [5.345, 5.358, 8.459], [1.245, 10.03, 19.213], [3.329, 9.028, 7.858], [9.567, 7.525, 5.151], [6.842, 2.643, 6.927], [7.968, 3.422, 10.885], [8.885, 4.652, 13.274], [0.565, 8.036, 12.561], [2.294, 2.582, 13.872], [4.754, 4.346, 10.784], [3.654, 0.444, 18.046], [6.596, 6.369, 10.795], [1.361, 4.511, 11.617], [1.743, 7.628, 18.889], [7.567, 4.078, 15.914], [10.384, 3.747, 24.869], [0.28, 3.849, 19.428], [9.954, 3.508, 17.617], [10.382, 10.437, 23.343], [5.133, 9.319, 23.056], [6.779, 5.527, 21.243], [5.368, 7.779, 21.025], [5.132, 6.597, 22.857], [5.133, 4.067, 23.047], [6.881, 3.748, 24.866], [5.209, 9.505, 19.914], [8.632, 9.322, 23.051], [8.489, 2.351, 21.09], [6.882, 5.186, 23.337], [10.385, 6.553, 24.809], [10.38, 1.304, 24.82], [1.862, 4.977, 19.172], [1.632, 9.317, 23.052], [0.03, 5.719, 21.033], [4.043, 8.265, 17.547], [1.632, 7.845, 24.44], [8.264, 6.149, 18.557], [5.087, 6.566, 17.48], [8.634, 4.072, 23.054], [6.524, 2.917, 20.85], [10.175, 10.477, 21.214], [8.8, 1.36, 19.388], [5.197, 1.173, 20.488], [5.14, 1.346, 22.859], [8.633, 6.6, 22.854], [3.38, 8.993, 24.871], [7.087, 0.338, 21.244], [1.306, 2.142, 18.949], [3.447, 5.254, 21.288], [8.563, 6.286, 20.559], [1.633, 2.598, 24.445], [8.434, 9.801, 20.129], [5.132, 7.846, 24.443], [1.76, 6.181, 14.767], [6.622, 7.613, 16.736], [10.385, 5.184, 23.337], [3.383, 6.55, 24.812], [1.637, 6.594, 22.854], [10.381, 8.994, 24.868], [3.382, 10.431, 23.342], [3.314, 9.301, 19.125], [6.882, 6.554, 24.812], [6.883, 8.995, 24.869], [8.634, 1.352, 22.86], [1.966, 6.419, 20.61], [1.634, 4.065, 23.05], [6.073, 1.38, 18.737], [3.384, 3.745, 24.868], [3.384, 5.183, 23.338], [8.632, 7.85, 24.439], [5.134, 2.6, 24.442], [3.385, 1.303, 24.812], [1.336, 1.088, 20.679], [1.629, 1.345, 22.862], [3.298, 7.999, 20.902], [5.532, 6.836, 13.167], [6.883, 10.437, 23.344], [8.498, 7.664, 17.328], [9.762, 8.131, 19.632], [6.765, 2.742, 13.824], [8.633, 2.599, 24.446], [8.049, 9.582, 18.148], [3.804, 2.75, 13.387], [6.887, 1.305, 24.82], [4.229, 5.449, 16.156], [0.079, 2.694, 21.138], [5.095, 4.446, 20.423], [7.715, 1.511, 16.287], [9.473, 6.945, 15.774], [10.039, 1.914, 15.059], [4.01, 2.777, 20.143], [2.118, 2.943, 15.445], [3.449, 2.962, 17.479], [5.861, 10.391, 16.981], [8.781, 4.163, 20.117], [10.119, 4.573, 15.23], [0.831, 8.177, 14.8], [9.91, 1.102, 17.196], [7.416, 3.445, 18.157], [3.844, 5.376, 13.951], [10.459, 8.924, 17.24], [6.973, 10.466, 13.324], [5.94, 1.665, 12.03], [5.087, 6.569, 19.555], [5.277, 4.486, 18.419], [7.899, 8.224, 12.372], [3.227, 0.3, 21.041]]}, "structure_after_r2SCAN": {"cell_angstrom": [10.5, 10.5, 30.0], "elements": "O O O O O O Si Si O Si Si O Si Si O O O Si O O O O O Si O Si O O O O O O Si O O Si Si Si O Si O O O O Si O O O Si O O Si Si Si O Si O O O Si O Si O O O Si O O O Si O O O Hf O Hf O O Hf O O O O O Hf Hf O O O O O O Hf O Hf O O O O Hf O O O O O O Hf Hf Hf Hf O O Hf O O O Hf Hf O O O Hf O O O Hf Hf Hf O Hf O O O Hf Hf O O Hf O O O O O Hf O O O O O Ac Ac O Ac Ac Pm Ac Pm O O Ac O O O O", "tags": "01001011010111000000111110000110010111011001010100001110001000111111111121122112221212221211211211112221111212112222212221212222212112111211211111111111111111111111", "positions_angstrom": [[6.141, 8.973, 7.425], [10.518, 4.5, 10.994], [9.391, 1.949, 9.184], [10.166, 5.298, 6.378], [1.0, 7.731, 9.944], [6.963, 2.756, 8.537], [8.349, 3.21, 9.287], [0.835, 9.691, 18.702], [1.742, 6.793, 5.606], [4.265, 8.541, 10.522], [8.683, 5.002, 6.985], [8.591, 0.249, 11.233], [9.293, 3.9, 11.919], [8.324, 9.977, 12.676], [5.403, 3.307, 6.579], [3.148, 7.397, 7.783], [1.824, 9.548, 8.108], [3.17, 6.574, 6.379], [3.683, 3.306, 8.557], [4.172, 9.455, 9.174], [2.949, 8.643, 11.494], [9.857, 2.41, 12.335], [5.641, 8.885, 11.298], [3.827, 3.198, 10.17], [4.257, 6.954, 10.168], [0.199, 6.823, 6.129], [8.494, 9.266, 6.701], [4.538, 7.1, 5.65], [6.724, 8.22, 5.129], [4.325, 1.796, 10.664], [1.556, 4.121, 13.226], [7.877, 6.436, 6.763], [0.592, 8.653, 8.695], [2.398, 3.618, 10.776], [10.077, 9.801, 9.178], [9.016, 0.395, 9.672], [1.598, 7.678, 11.439], [10.382, 1.554, 13.581], [7.638, 0.006, 8.939], [6.536, 7.643, 11.979], [9.756, 10.492, 13.503], [3.407, 5.007, 6.63], [8.854, 4.558, 8.558], [2.089, 6.113, 11.712], [5.357, 8.448, 6.068], [7.782, 9.111, 20.709], [4.016, 9.436, 6.41], [5.821, 3.171, 15.958], [8.147, 7.855, 5.919], [7.968, 3.675, 6.299], [6.979, 1.038, 6.592], [7.304, 10.127, 7.412], [7.333, 3.347, 15.301], [5.369, 5.79, 10.04], [1.574, 1.44, 13.576], [4.506, 4.257, 7.546], [0.11, 7.644, 7.531], [5.345, 5.358, 8.459], [1.585, 11.091, 19.098], [3.329, 9.028, 7.858], [9.567, 7.525, 5.151], [6.842, 2.643, 6.927], [8.05, 3.516, 10.867], [9.076, 4.978, 13.034], [0.616, 8.174, 12.569], [2.356, 2.865, 14.054], [4.887, 4.392, 10.771], [3.958, 1.332, 17.865], [6.678, 6.474, 10.762], [1.493, 4.599, 11.62], [2.066, 8.666, 18.821], [7.956, 4.81, 15.67], [10.788, 4.871, 24.8], [0.664, 4.912, 19.274], [10.358, 4.483, 17.46], [10.786, 11.562, 23.274], [5.536, 10.444, 22.987], [7.181, 6.567, 21.183], [5.733, 8.808, 20.896], [5.536, 7.722, 22.788], [5.537, 5.192, 22.978], [7.284, 4.872, 24.797], [5.567, 10.53, 19.776], [9.036, 10.447, 22.982], [8.933, 3.346, 20.943], [7.286, 6.31, 23.268], [10.789, 7.678, 24.74], [10.784, 2.428, 24.751], [2.251, 6.041, 19.116], [2.035, 10.442, 22.983], [0.407, 6.756, 21.01], [4.376, 9.154, 17.464], [2.035, 8.97, 24.371], [8.899, 7.245, 18.498], [5.342, 7.403, 17.359], [9.037, 5.197, 22.986], [6.938, 3.93, 20.738], [10.57, 11.64, 21.171], [9.202, 2.321, 19.248], [5.584, 2.202, 20.422], [5.544, 2.471, 22.79], [9.036, 7.724, 22.785], [3.783, 10.118, 24.802], [7.478, 1.385, 21.17], [1.722, 3.198, 18.848], [3.864, 6.351, 21.224], [8.963, 7.328, 20.491], [2.036, 3.723, 24.376], [8.788, 10.79, 20.03], [5.536, 8.971, 24.374], [2.074, 6.795, 14.622], [6.938, 8.332, 16.641], [10.788, 6.308, 23.268], [3.787, 7.675, 24.744], [2.041, 7.719, 22.786], [10.784, 10.119, 24.798], [3.786, 11.556, 23.273], [3.652, 10.255, 18.986], [7.285, 7.678, 24.742], [7.286, 10.12, 24.8], [9.037, 2.476, 22.79], [2.337, 7.472, 20.541], [2.038, 5.19, 22.982], [6.252, 2.448, 18.621], [3.787, 4.869, 24.799], [3.787, 6.308, 23.269], [9.035, 8.974, 24.37], [5.538, 3.724, 24.372], [3.789, 2.427, 24.743], [1.747, 2.163, 20.589], [2.032, 2.47, 22.793], [3.67, 9.041, 20.809], [5.636, 6.985, 13.134], [7.286, 11.562, 23.275], [8.838, 8.595, 17.125], [10.218, 9.252, 19.793], [7.354, 2.976, 13.779], [9.037, 3.724, 24.377], [8.282, 10.378, 18.149], [3.889, 3.067, 13.623], [7.291, 2.429, 24.751], [4.447, 6.172, 16.125], [0.498, 3.779, 21.006], [5.501, 5.461, 20.362], [8.131, 2.346, 16.426], [9.848, 7.814, 15.637], [10.156, 2.318, 14.951], [4.366, 3.818, 20.147], [2.123, 3.184, 15.644], [3.918, 3.797, 17.45], [6.241, 11.24, 16.926], [9.164, 5.172, 19.983], [10.312, 5.418, 14.948], [1.256, 8.933, 14.641], [10.55, 2.191, 17.091], [7.801, 4.331, 18.002], [3.952, 5.772, 13.973], [10.725, 9.885, 17.222], [7.094, 10.595, 13.471], [5.981, 1.906, 12.288], [5.483, 7.583, 19.444], [5.679, 5.461, 18.365], [7.972, 8.385, 12.371], [3.619, 1.353, 20.999]]}, "notes_on_the_results": {"known_limit": "Where our DFT code holds a lanthanide's 4f shell in the core, it uses pslibrary's PAW files with an added f projector. That projector was set by agreement with VASP, so a repeat in VASP isn't wholly independent. "}, "run_times": ["melt and quench of 2 cells with the learned potential PET-MAD, 64 runs (164 atoms): 2,032 to 6,404 s each on 4 vCPUs (AMD EPYC, Intel Xeon).", "r²SCAN relaxation in our DFT code, 127 runs (164 atoms): 385 to 2,608 s each on 16 vCPUs (AMD EPYC, Intel Xeon).", "HSE06 single point in our DFT code, 4 runs (164 atoms): 927 to 1,540 s each on 16 vCPUs (AMD EPYC)."]}